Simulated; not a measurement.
{"formula": "ScInO3", "space_group": "Pnma", "property": "point defect", "of": {"defect": "In vacancy"}, "method": {"name": "r²SCAN supercell at one k-point, searched from several starting structures in PBEsol, corrected for its size, and set against HSE06's band edges", "program": "VASP 6.6.1, with our DFT code for the band edges and the permittivity, and pydefect 0.10.1 for the correction"}, "notes": ["Charges from +1 to −3 were calculated, in a supercell of 80 atoms whose images lie 10.5 Å apart. There, at one mean-value k-point, away from Γ, VASP relaxed 16 defect structures with PBEsol, and then, with r²SCAN, the best at each charge that the defect held. A relaxation stops, often at its first step in the second functional, once it is predicted to gain under 4 meV more in the first or 8 meV in the second, and that gain is counted. One that runs out of steps may have up to 50 meV left. The size correction (after Kumagai and Oba) uses a static permittivity taken as 33 to over 200 by axis. In our DFT code's perturbation theory with r²SCAN a polar vibration is imaginary, at 139i cm⁻¹, so the crystal has no static permittivity of its own, and that vibration is taken as real and very soft.", "The remaining notes are on the crystal's structure and ground state.", "The gap in r²SCAN is typically 20 to 30% too narrow, by our tests."], "caution": "Some of these results are doubtful; see the notes after them.", "values": {"stable_charges": null, "transition_levels": null, "formation_energy_with_fermi_level_at_valence_band_top_eV": null, "formation_energy_with_fermi_level_in_mid_gap_eV": null}, "structure": {"cell": {"a": 5.539, "b": 8.197, "c": 5.263}, "sites": [["Sc", "4c", 0.0527, 0.25, 0.4791], ["In", "4a", 0, 0, 0], ["O", "4c", 0.4036, 0.25, 0.6642], ["O", "8d", 0.1839, 0.5872, 0.6797]], "relaxed_in": "r²SCAN", "starting_structure": "a guess, made by putting other elements into a known structure and scaling its cell"}, "ground_state": {"method": "r²SCAN", "program": "our DFT code", "energy_above_hull_meV_per_atom": 141, "magnetic_order": "none"}, "notes_on_the_results": {"notes": ["By its imaginary polar vibration the perfect crystal would distort at 0 K, and these numbers are for the undistorted form.", "The band edges are HSE06's, by our DFT code, 4.4 eV apart. Aligned by the mean electrostatic potential, HSE06's valence-band top lies 0.65 eV below r²SCAN's, and its conduction-band bottom 0.21 eV above r²SCAN's, whose gap is 3.58 eV with the supercell's settings. Unless it is said below, a deep level stays put while those edges move, so its depth changes by that edge's shift.", "The defect's levels aren't settled, since at a charge of −1 and −3 the whole cell rearranged. Started from the same rearrangement, the perfect supercell falls by 5.95 eV in PBEsol, so at the search's rough settings the crystal itself isn't stable.", "These further numbers aren't settled. States at a charge of −1 and −3 aren't counted, since the whole cell rearranged. If they are counted, then by r²SCAN's own states, at −1 and −3, (−1/−3) lies 1.93 eV above the valence-band top. A carrier in a wide orbital is counted from its band edge there, and moves with it from r²SCAN to HSE06. The energy of so spread a hole depends on the cell. At its one k-point, the perfect crystal's highest filled level lies 0.13 eV below the valence-band top. A rearranged cell's energy may include the 5.95 eV that the perfect supercell gains too. The formation energy in mid-gap is then 1.06 eV, under the conditions of growth that favour the defect most.", "The remaining notes are on the crystal's structure and ground state.", "Another structure of this formula, one from OQMD in space group R-3, lies 103 meV per atom below the crystal."], "on_the_method": {"known_error": "This sort of defect wasn't checked systematically, but donors' levels deeper than 0.1 eV were 0.4 eV from measured ones on average, and anion vacancies' 0.6 eV; formation energies were 0.5 eV off for Schottky and Frenkel pairs, nearly all in halides, and a like calculation of neutral oxygen vacancies was 0.8 eV off."}}, "run_times": {"this_property": ["Our DFT code, r²SCAN single point (20 atoms, 36 k-points): 10 s on 4 vCPUs (Intel Xeon).", "Our DFT code, HSE06 single point with band energies (20 atoms, 24 k-points, bands at 2 k-points): 56 s on 16 vCPUs (Intel Xeon).", "Our DFT code, r²SCAN single point with band energies (20 atoms, 72 k-points, bands at 4 k-points): 19 s on 4 vCPUs (Intel Xeon).", "Our DFT code, r²SCAN DFPT Γ-point phonons, permittivity and Born charges with their ground state (20 atoms, 36 k-points, further k-points of its own for the field's response): 49 s on 16 vCPUs (AMD EPYC).", "pydefect, finite-size charge corrections, 22 runs: 2 to 4 s each on 4 vCPUs, summing to 57 s.", "Its runs, timed or not, include those on the perfect crystal, and any on an element, but not those behind its hull of competing phases."]}}